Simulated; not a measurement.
{"formula": "HfTiIr2As2", "space_group": "Pm", "property": "Bader charges", "method": {"name": "r²SCAN, with Bader's analysis of the density", "program": "our DFT code", "known_error": "In our tests on over 100 crystals, our DFT code's and VASP's mean charges of an element differed by 0.01 e in the median, and by about 0.3 e at most, in perchlorates, where our DFT code's match a calculation with all the electrons."}, "notes": ["Sites are numbered by element in the order of the structure's list, and are given only where an element's atoms differ by 0.05 e or more.", "A Bader charge is not an oxidation state: in a salt it's usually smaller, and in an alloy it also counts how the atoms share the space.", "Our own script averages the atoms' charges, and gives any maximum of the density on a bond between two like atoms of a non-metal or metalloid to those atoms.", "The values leave out spin–orbit coupling.", "The remaining notes are on the crystal's structure and ground state.", "The ground state's band edges weren't searched for again with spin–orbit coupling, so its gap with that may be too wide. The ground state's two gaps alone don't show whether spin–orbit coupling has inverted the bands.", "With spin–orbit coupling a gap in r²SCAN is usually too narrow, unless the bands are inverted, so it needn't be nearer the real one than the gap without."], "caution": "The crystal's structure or ground state is in some doubt; see the notes after the results.", "values": {"mean_charges_e": {"Hf": 1.79, "Ti": 1.54, "Ir": -1.31, "As": -0.36}, "charges_of_unlike_sites_e": {"Ir1": -1.39, "Ir2": -1.27, "Ir3": -1.3, "Ir4": -1.27, "Ir5": -1.31, "Ir6": -1.35, "Ir7": -1.31, "Ir8": -1.26, "As1": -0.33, "As2": -0.35, "As3": -0.27, "As4": -0.36, "As5": -0.41, "As6": -0.32, "As7": -0.43, "As8": -0.39}, "mean_basin_volumes_Å3": {"Hf": 13.5, "Ti": 10.3, "Ir": 22.5, "As": 19.7}}, "structure": {"cell": {"a": 8.488, "b": 4.245, "c": 12.725, "beta": 109.46}, "sites": [["Hf", "1a", 0, 0, 0], ["Hf", "1a", 0.2513, 0, 0.4964], ["Hf", "1a", 0.5029, 0, 0.9988], ["Hf", "1b", 0.1235, 0.5, 0.746], ["Ti", "1a", 0.7471, 0, 0.4947], ["Ti", "1b", 0.3776, 0.5, 0.2488], ["Ti", "1b", 0.6259, 0.5, 0.7447], ["Ti", "1b", 0.875, 0.5, 0.2501], ["Ir", "1a", 0.1875, 0, 0.8736], ["Ir", "1a", 0.442, 0, 0.3694], ["Ir", "1a", 0.6865, 0, 0.8666], ["Ir", "1a", 0.9314, 0, 0.3714], ["Ir", "1b", 0.0656, 0.5, 0.1306], ["Ir", "1b", 0.3212, 0.5, 0.6243], ["Ir", "1b", 0.5674, 0.5, 0.1288], ["Ir", "1b", 0.8047, 0.5, 0.6169], ["As", "1a", 0.1262, 0, 0.2507], ["As", "1a", 0.3776, 0, 0.7474], ["As", "1a", 0.6267, 0, 0.2486], ["As", "1a", 0.871, 0, 0.7428], ["As", "1b", 0.2522, 0.5, 0.0022], ["As", "1b", 0.5006, 0.5, 0.4936], ["As", "1b", 0.7512, 0.5, 0.9977], ["As", "1b", 0.9971, 0.5, 0.4958]], "relaxed_in": "r²SCAN", "starting_structure": "a calculated one from the Open Quantum Materials Database"}, "ground_state": {"method": "r²SCAN", "program": "our DFT code", "energy_above_hull_meV_per_atom": 9, "magnetic_order": "none"}, "notes_on_the_results": {"notes": ["The remaining notes are on the crystal's structure and ground state.", "In r²SCAN, a gap as narrow as this crystal's is often half the real one, or less."]}, "run_times": {"this_property": ["Our DFT code, r²SCAN single point with Bader charges (24 atoms, 100 k-points): 94 s on 16 vCPUs (Intel Xeon)."]}}